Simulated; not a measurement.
{"formula": "CaW2O6", "space_group": "Pmn2_1", "property": "surface energy and work function", "of": {"face": "(1 0 0)", "terminations": ["2 O, with 2 W at 0.15 Å beneath it as cut", "CaO2, with 2 O at 1.78 Å beneath it as cut"]}, "method": {"name": "r²SCAN on a slab", "program": "dft", "known_error": "In our r²SCAN tests, work functions were 0.2 eV too low on average and up to 0.7 (37 faces of 16 crystals), and five elements' mean surface energies within 21% of measurement; compounds' are untested."}, "notes": ["The surface stress is rough: in our test on one face of a metal, it went from 0.8 to 1.9 N/m with the mesh and the thickness.", "The slab's two sides differ, so its energy and stress are their means, and any pair of numbers is in the order of the terminations.", "The slab's atoms weren't shaken in DFT, so any distortion that orders the orbitals at the face may have been missed. In our tests with a U on six faces whose ions have a choice of orbitals, shaking lowered two surface energies, by 12 and 23%.", "The slab is bare and stoichiometric. A learned potential (PET-OMat) chose its cut and starting positions, from which r²SCAN relaxed it, with its middle held. A reconstruction may have been missed, and no other thickness was tried.", "The values leave out spin–orbit coupling."], "caution": "Some of these results are doubtful; see the notes after them.", "structure": {"cell": {"a": 7.701, "b": 5.431, "c": 5.408}, "sites": [["Ca", "2a", 0, 0.2257, 0], ["W", "4b", 0.2499, 0.7481, 0.0007], ["O", "2a", 0, 0.256, 0.4584], ["O", "2a", 0, 0.7554, 0.0351], ["O", "4b", 0.2277, 0.4659, 0.7851], ["O", "4b", 0.2335, 0.9708, 0.7212]], "relaxed_in": "r²SCAN", "starting_structure": "a calculated one from the Materials Project", "slab": {"atoms": 36, "thickness_A": 15.4, "surface_cell": {"a": 5.41, "b": 5.43, "gamma": 90.0}}}, "values": {"mean_surface_energy_J_per_m2": 1.28, "work_function_eV": [2.56, 2.85], "mean_tensile_surface_stress_averaged_over_directions_N_per_m": 0.5, "outer_atoms_move_out_from_slab_middle_A": [{"O": 0.03}, {"O": -0.1, "Ca": -0.17}]}, "ground_state": {"method": "r²SCAN", "program": "dft", "energy_above_hull_meV_per_atom": 70, "magnetic_order": "none"}, "notes_on_the_results": {"notes": ["The final run, on a finer mesh than the relaxation's, leaves forces of up to 0.09 eV/Å, so the moves are rough.", "The cut breaks 10.2 Ca–O (2.48 to 2.72 Å) and 6.8 W–O (1.93 to 1.94 Å) bonds per nm², besides 3.4 Ca–O (3.10 Å) contacts, for the two new faces together.", "In r²SCAN+U (U = 3 eV on W) the crystal has a gap of 0.41 eV. Here it's relaxed and cut without the U, which our slabs keep only for closed shells, or for magnets with a clear gap. The slab's d or f electrons may still have settled in other orbitals than the crystal's, which isn't checked directly.", "Another cut of this face gives 1.3 J/m².", "The remaining notes are on the crystal's structure and ground state.", "The crystal's relaxation began in space group P1 with 18 atoms in the primitive cell, and ended within 0.03 Å of the higher symmetry of space group Pmn2_1."]}, "run_times": {"this_property": ["The learned potential PET-OMat, first guess at the structure, which DFT may not use (18 atoms): 9 s on 4 vCPUs (AMD EPYC).", "The learned potential PET-OMat, screening and relaxations of candidate slabs, 3 runs (at most 112 atoms): from 2.3 min (1 face) to 9.4 min (12 faces) on 16 vCPUs (AMD EPYC), summing to 16 min.", "r²SCAN relaxation in a fixed cell, 4 runs (cell with vacuum): from 48 s (36 atoms, 35 k-points, 7 steps) to 7.2 min (72 atoms, 21 k-points, 8 steps) on 16 vCPUs, summing to 12 min.", "r²SCAN single point, 8 runs: from 40 s (18 atoms, 900 k-points) to 4.7 min (72 atoms, 50 k-points, cell with vacuum) on 16 vCPUs (Intel Xeon), summing to 16 min.", "Together these used 12 vCPU-hours.", "These runs were for 4 cuts of its faces together."]}}